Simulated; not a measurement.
{"formula": "Zr3CoAl3Ge2", "space_group": "P-62m", "property": "plasma frequency and Fermi velocity", "method": {"name": "r²SCAN", "program": "The DFT code and BoltzTraP2 26.3.1", "known_error": "In our tests on 28 metals, its plasma frequencies missed the measured ones by 13% in the median and were mostly too high, most of all in the magnets Fe and FeSn, at 1.7 and 2.6 times the measured."}, "notes": ["BoltzTraP2 interpolated the bands from 126 irreducible k-points. The sums over the Fermi surface are at 300 K, without spin–orbit coupling. The plasma frequency is Drude's, unscreened. All electrons are taken to have one mean free path λ, which isn't calculated. Correlations that make electrons heavier are left out.", "These are the figures of the magnetic order that is given, and can change much with that order.", "The remaining notes are on the crystal's structure and ground state.", "r²SCAN puts the magnetic metals Cr, Fe and Co too low in energy beside many of their compounds, so one that has been made can seem unstable, most of all where that element is among its competing phases.", "r²SCAN can give a metal moments that are too large, or that the real one lacks, and can choose the wrong order."], "structure": {"cell": {"a": 6.715, "c": 3.896}, "sites": [["Zr", "3f", 0.3899, 0, 0], ["Co", "1a", 0, 0, 0], ["Al", "3g", 0.766, 0, 0.5], ["Ge", "2d", "1/3", "2/3", 0.5]], "relaxed_in": "r²SCAN", "starting_structure": "a calculated one from the Alexandria database"}, "values": {"plasma_frequency_eV": 2.81, "rms_fermi_velocity_1e5_m_per_s": 3.64, "resistivity_times_mean_free_path_1e-16_ohm_m2": 24.0, "lowest_plasma_frequency_eV": 2.75, "highest_plasma_frequency_eV": 2.84, "resistivity_times_mean_free_path_along_best_axis_1e-16_ohm_m2": 23.9, "resistivity_times_mean_free_path_along_worst_axis_1e-16_ohm_m2": 24.2, "spin_polarisation_of_current_percent": -28}, "ground_state": {"method": "r²SCAN", "program": "dft", "energy_above_hull_meV_per_atom": 22, "magnetic_order": "ferromagnetic"}, "notes_on_the_results": {"notes": ["The plasma frequency is 2.84 eV in the ab plane and 2.75 along c, with a root mean square of 2.81.", "The resistivity times λ is 23.9 × 10⁻¹⁶ Ω m² in the ab plane and 24.2 along c, with a harmonic mean of 24.0.", "The mean plasma frequency is 1.68 eV for the majority spin and 2.25 eV for the minority spin, which add in squares. In these sums the two spins have 0.17 and 0.21 states per eV and atom, with root-mean-square velocities of 3.24 and 3.94 × 10⁵ m/s. With one relaxation time, the current's spin polarisation is 28%, in favour of the minority spin."]}, "run_times": {"this_property": ["r²SCAN single point with band energies, 3 runs (9 atoms, 832 k-points, spin-polarised): from 33 s (bands at 56 k-points) to 1.7 min (bands at 126 k-points) on 16 vCPUs (Intel Xeon), summing to 3.0 min.", "BoltzTraP2, band interpolation and Boltzmann transport, 2 runs (9 atoms, 8 bands): 4 s (56 irreducible k-points) and 4 s (126 irreducible k-points) on 4 vCPUs (Intel Xeon).", "Together these used 48 vCPU-minutes."]}}